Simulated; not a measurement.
{"formula": "Ba2CaTe2", "space_group": "P4/mbm", "property": "optical response and colour of a metal", "method": {"name": "r²SCAN+rVV10", "program": "dft", "known_error": "In our tests on 21 metals, its reflectance near 633 nm missed the measured one by 4 percentage points in the median, but by 19 to 28 in copper, TiN and AuAl₂, and in an earlier test by 38 in VN."}, "notes": ["The spectrum is that of independent particles, without local fields or spin–orbit coupling. The free electrons' damping isn't calculated, but taken as 0.1 eV. The transitions between bands are smeared by 0.1 eV, and their lifetimes, which would smooth peaks and dips, are left out.", "A reflectance is a flat surface's at normal incidence, and the colour is that of its mirror reflection in daylight. They and ε are means over polarisations. The film is free-standing and has that mean ε, and the sunlight is AM1.5G. The sphere is far smaller than the wavelength, and a value for a range is a mean over photon energy. The dip is the lowest clear local minimum from 390 to 750 nm, and its place is only rough."], "caution": "Some of these results are doubtful; see the notes after them.", "structure": {"cell": {"a": 8.926, "c": 4.787}, "sites": [["Ba", "4g", 0.1501, 0.6501, 0], ["Ca", "2b", 0, 0, 0.5], ["Te", "4h", 0.3419, 0.8419, 0.5]], "relaxed_in": "r²SCAN+rVV10", "starting_structure": "a calculated one from the Alexandria database"}, "values": {"unscreened_plasma_energy_of_free_electrons_eV": null, "polarisation_of_plasmon_and_onset": "none, as they are those of the mean ε", "lowest_plasmon_eV": null, "interband_onset_eV": null, "reflectance_percent": {"450 nm": 20, "550 nm": 17, "633 nm": 25, "650 nm": 26}, "permittivity_at_633_nm": {"ε1": 3.0, "ε2": 5.3}, "dip_in_reflectance": {"wavelength_nm": 520, "reflectance_percent": 15}, "interband_ε2": {"0.5 eV": 7.1, "0.75 eV": 9.0, "1 eV": 9.9, "1.25 eV": 11, "1.5 eV": 7.8, "2 eV": 4.9, "3 eV": 3.0, "5 eV": 9.8}, "colour_CIELAB": {"L*": 50, "a*": 12, "b*": -1, "C*": 12}, "sunlight_absorbed_by_an_opaque_piece_percent": 72, "daylight_through_a_10_nm_film_percent": 71, "width_of_hyperbolic_range_eV": 0.0, "absorption_of_a_small_sphere_in_water_um2_per_um3": {"400 to 700 nm": 11, "700 to 1350 nm": 8.7}, "mean_interband_ε2_from_800_to_2500_nm": 9.3}, "ground_state": {"method": "r²SCAN+rVV10", "program": "dft", "energy_above_hull_meV_per_atom": 71, "magnetic_order": "none"}, "notes_on_the_results": {"notes": ["In this method it is a semimetal, whose few free carriers depend on how the Fermi level is smeared. Their plasma energy comes out about 0.6 eV (0.7 across c and 0.5 along c), which is too rough to count as a value, and the plasmon gets none either.", "Up to 8 eV, the mean ε₂ of the transitions between bands has local peaks of 11 at 1.2 eV and 10 at 4.8 eV. It is already over 1 at 0.3 eV, the lowest energy that is looked at, so no onset is given.", "At 633 nm, depending on the polarisation, it reflects 28% across c and 19% along c, a contrast of 9 points.", "Between 0.5 and 5 eV, a small sphere of it in water absorbs with its most prominent peak at 2.04 eV, where its cross-section for each volume is 16 μm² per μm³ and ε is 2.4 + 5.4i for the polarisation that absorbs most. By 5 eV that cross-section has risen further, to 45. The sphere's plasmon needs ε₁ near −3.5 and a small ε₂.", "From 5.04 eV to 5.60 eV, ε₁ is negative for one polarisation and positive for another. But to count as hyperbolic it has to be larger in size than ε₂ in both, and no such range is 0.05 eV wide. Within that stretch it comes nearest at 5.28 eV, where ε is −0.76 + 7.5i across c and 1.8 + 7.7i along c.", "The remaining notes are on the crystal's structure and ground state.", "The ground state's bands, in r²SCAN+rVV10, touch or overlap only slightly, and that functional can close a real gap."]}, "run_times": {"this_property": ["r²SCAN+rVV10 single point with independent-particle optics (10 atoms, 160 k-points, 80-point k-mesh for the optics, 193 bands, k·p interpolation between the k-points): 2.7 min on 4 vCPUs (Intel Xeon)."]}}